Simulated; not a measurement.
{"film": "amorphous In–Ga–Zn oxide (In:Ga:Zn = 3:1:2)", "defect": "one F in place of an O", "series": "F atoms in place of O in amorphous In–Ga–Zn oxide (In:Ga:Zn = 3:1:2), from site to site", "method": "Plane-wave PAW DFT in our DFT code, at the one k-point (¼, ¼, ¼) and at the film's own fixed lattice. r²SCAN found the structures, with the middle of a smooth cutoff at 330 eV in the searches and then at 540 eV. HSE06, DD-PBE0 and HISS are single points at those structures, at 510 eV. DD-PBE0 has 1/ε∞ = 0.26 of exact exchange, by the film's calculated ε∞, and HISS is a double range-separated hybrid. An even number of electrons was relaxed without spin, and then tested for a lower magnetic state in r²SCAN, but not in the hybrids. \"HSE06, relaxed\" is no single point, but has each structure converged again in HSE06. At each charge DFT relaxed starting structures about the site. Where a first round of those gave a form of the wanted sort, with an even number of electrons, a learned potential proposed more. The lowest form of that sort was taken, which needn't be the lowest in the cell. Where hops were searched, it then settled, step by step, into any lower minimum that it reaches with its charge kept, either over less than 0.2 eV or, if that minimum is no hop away, by a way no higher than its lowest hop. The film wasn't annealed about it. At +1 it's the ion F⁻ at the chosen O's site, or within 2.5 Å of it. At −1, r²SCAN searched for a form that traps two further electrons on metals, of which one lies within 4.2 Å of that site or of the ion. Where there is none, or the level (+1/−1) lies over the conduction edge, it's a shallow donor as far as this search shows, and any such trap is at most metastable. Its starts had the ion at or beside its site, so that form and level are for an ion that has had no time to diffuse away. Parting into a neutral vacancy and a distant ion is often lower, and is estimated apart, where both were calculated. That adds the vacancy's formation energy to that of the added ion that is its cell's lowest in r²SCAN, with no interaction or barrier. Charge 0 wasn't searched, since all three traps of one electron that we tested gave it to the band in a larger cell. A formation energy has the Fermi level at the same method's conduction edge, counts F from ½F₂ and O from ½O₂ at rest, and has Kumagai and Oba's correction for a charge's images. A level (q/q′) is the Fermi level at which those charges' lowest forms tie. Unless they say otherwise, levels are counted from the same method's conduction edge in the perfect cell, with its atoms at rest, so a positive one is in the band. The valence edge is that cell's highest filled level, and a level under it means that the holes would rather be in the band. Two charges' forms may lie at different places, and what is calculated from both then includes the energy of that move. The edges are from a 2×2×2 mesh through Γ. Electrons that spread over more than a quarter of the atoms are the band's, and give no value. Atoms' charges and spins, lengths and harmonic wavenumbers are r²SCAN's, the last with all but the defect's own atoms held. A free energy adds the ideal gases, those atoms' modes and an O₂'s spin states, less the chosen O's three modes for each O of the film that those atoms include or replace, and no other change in the film's vibrations or edges. To see whether the glass itself had relaxed, each of r²SCAN's forms was undone and relaxed, which can miss a gain. A form one hop away wasn't, and may include one. It's the end of a hop that was recorded, and others may end lower. In, Ga and Zn count as bonded to O, F or N within 2.65, 2.35 and 2.5 Å, and to Cl within 0.35 more. Two anions are bonded within 2.1 Å, or 2.3 with Cl. A metal's count of O leaves out an added O₂. Its bond to O is broken or made if it passes that length by 0.15 Å on both sides. Coordinates are in Å from the middle of the defect's anions, or from the O that has most of a lone hole, as are a form's distances to the chosen site and to other forms. The film's change leaves out any atom that is added or taken out, with its bonds.", "film's_making": "The film is modelled by 7 cubic, periodic and stoichiometric cells of 168 atoms, with no surface and no hydrogen of their own. A learned potential cooled each from a melt, at 10 K/ps from 1,900 to 700 K, at no pressure. 1 more of this film's cells was dropped for beginning to crystallise. r²SCAN relaxed the cells to zero pressure, though a cube keeps a shear stress of about 1 GPa, and aged them: it put a vacancy (neutral, and +2) or a proton at each O, or a hydride beside each metal atom, relaxed, undid that and relaxed again, and kept any form that was over 0.04 eV lower with no O–O or metal–metal bond. A wider search can still find lower ones. A sputtered or ALD film isn't made so, and its structure may differ.", "known_errors": "At 30 sites of ten such defects in three compositions, r²SCAN's search was repeated with up to twice the starts and other random shakes. Of their 55 forms, 51 kept their energy within 0.05 eV. The other four differed by 0.3 to 0.5 eV (20 to 35% of r²SCAN's mean gap), two each way, so a search can miss a lower form. The two that fell were among the five traps beside F or Cl, so the level (+1/−1) may well be too high, there by 0.15 eV. In cells four times as large, relaxed again in r²SCAN at the lower cutoff and with no new search, 55 formation energies moved by 0.13 eV, and 39 levels by 0.12 (root mean squares; both about 9% of that gap). Those of charged added O, of two holes and of two trapped electrons moved by up to 0.5. At the same structures, 16 r²SCAN levels differed in VASP by 0.04 eV, and 47 formation energies by 0.08 (root mean squares; 3 and 6% of that gap). From each method's conduction edge, 27 two-electron levels of added O, and of N, F or Cl in an O's place, lay on average 0.60 eV higher in r²SCAN than in the RPA with G₀W₀'s edge, and 0.42 higher in HSE06 (20 and 14% of G₀W₀'s gap). DD-PBE0's and HISS's differed from the RPA's by 2 and 4% of it (root mean squares).", "lab_check": "No energy or level of this defect in an amorphous film was compared with a measurement, so those and their trends with composition are unchecked. In crystals, the enthalpies of making ZnF₂ and GaF₃ from their metals' oxides and F₂, with O₂ given off, were compared with measured ones, at 298 K and with r²SCAN's harmonic modes. HSE06's were 2.5% off (0.05 eV for each F; a root mean square), within our bar of 0.2 eV, r²SCAN's and DD-PBE0's 3%, and HISS's 6%. In crystalline In₂O₃ and ZnO, r²SCAN's search found no form that traps further electrons. That agrees with measured films of In₂O₃ and (Mg,Zn)O, in which F is a shallow donor, though most of their F gives no carrier. HSE06's gap of amorphous InGaZnO₄ is 21% under measured ones, and DD-PBE0's and HISS's are 8 to 9% over.", "cell": {"atoms": "In36 Ga12 Zn24 O96", "side_Å": 12.93, "film's_density_g/cm³": 6.19}, "site": "cell 4, site 139 (InGaZn2), an O that was chosen at random, apart from its cell's others", "that_O_in_the_perfect_film": {"its_metals_(and_how_many_O_each_has)": "Ga at 1.85 Å (4 O), Zn at 2.02 Å (4 O), Zn at 2.05 Å (4 O), In at 2.11 Å (5 O)", "Bader_charge_e": -1.3, "electron's_potential_energy_over_the_mean_at_O_eV": -0.31, "atoms_within_3.5_Å_of_it_xyz": "O 0.00 0.00 0.00; Ga 1.29 0.20 -1.31; Zn -1.84 -0.67 -0.51; Zn 0.13 1.90 0.77; In 0.77 -0.78 1.80; O 0.04 1.07 2.55; O 0.58 -1.08 -2.49; O 0.33 -2.67 0.96; O 0.68 1.72 -2.19; O 1.92 2.14 0.08; O -2.67 0.22 1.15; Zn -1.28 2.01 -1.86; O -2.02 0.24 -2.30; O -1.33 2.77 -0.07; O 2.68 0.09 1.83; O 3.04 -0.37 -1.26"}, "cell's_gap_eV": {"r²SCAN": 1.07, "HSE06": 2.15, "DD-PBE0": 2.94, "HISS": 3.04, "HSE06, relaxed": 2.22}, "calculated_static_permittivity_in_the_correction": 13.9, "charges": [{"charge": "+1", "starting_structures": "26, of which 1 went to another place or bonding", "it_is": "a fluoride ion", "its_anions": [{"atom": "F", "its_metals_(and_how_many_O_each_has)": "Ga at 1.96 Å (4 O), Zn at 2.25 Å (3 O), In at 2.25 Å (4 O), Zn at 2.32 Å (3 O)", "Bader_charge_e": -0.8}], "from_the_chosen_site_Å": 0.04, "film's_change": {"furthest_move": "Zn by 0.35 Å"}, "atoms_within_3.5_Å_xyz": "F 0.00 0.00 0.00; Ga 1.48 0.38 -1.23; Zn 0.17 2.06 0.89; In 0.77 -0.78 1.97; Zn -2.15 -0.65 -0.55; O 0.71 -0.94 -2.37; O 1.91 1.89 0.10; O 0.29 -2.54 1.05; O 0.04 1.08 2.55; O -2.64 0.24 1.15; O 0.70 1.80 -2.15; Zn -1.25 2.06 -1.82; O -2.00 0.29 -2.24; O -1.29 2.80 -0.02; O 2.69 0.01 1.88; O 3.17 -0.34 -1.22", "its_own_atoms'_wavenumbers_cm⁻¹": [383, 300, 244], "formation_energy_eV": {"r²SCAN": -1.01, "HSE06": -0.84, "DD-PBE0": -0.51, "HISS": -0.52, "HSE06, relaxed": -0.8}, "of_which_the_images'_correction_in_r²SCAN_eV": 0.11, "to_add_for_a_free_energy_eV": {"against": "1 bar of F₂ and 0.2 bar of O₂", "100 °C": -0.07, "250 °C": -0.1, "400 °C": -0.13}}, {"charge": "−1", "starting_structures": "46, of which 33 shared their charge with a band, or had no bond to hold it", "it_is": "a fluoride ion, with two electrons trapped near it", "its_anions": [{"atom": "F", "its_metals_(and_how_many_O_each_has)": "Zn at 2.03 Å (3 O), Ga at 2.13 Å (4 O), In at 2.21 Å (5 O)", "Bader_charge_e": -0.8}], "trapped_electrons": {"of_the_highest_filled_level": "Ga with 3 O has 19% (and gains 0.66 e), In with 4 O has 13% (and gains 0.47 e)", "closest_of_those_metals": "Ga–In at 2.60 Å, against 3.30 in the perfect film"}, "from_the_chosen_site_Å": 3.65, "film's_change": {"furthest_move": "O by 1.63 Å", "move_over_0.5_Å": "4 O, 1 In, 1 Zn and 1 Ga", "bonds_broken": "1 In–O, 1 Ga–O and 1 Zn–O", "bonds_made": "1 In–O and 1 Zn–O"}, "atoms_within_3.5_Å_xyz": "F 0.00 0.00 0.00; Zn -1.89 -0.71 0.15; Ga 1.59 0.85 -1.14; In 1.09 -1.32 1.40; O 2.54 -0.29 0.05; O 0.79 2.39 -0.53; O -0.97 -1.94 1.46; O 0.59 0.30 -2.63; O -2.30 -0.95 -1.75; O -0.01 0.29 3.07; O -2.82 0.32 1.53; O 0.10 -2.89 -1.49; Zn -0.64 2.96 -1.54; Ga 1.23 2.95 1.16", "its_own_atoms'_wavenumbers_cm⁻¹": [393, 319, 174], "trapped_electrons'_Kohn–Sham_level_from_the_conduction_edge_eV": {"r²SCAN": -0.34, "HSE06": -0.95, "DD-PBE0": -1.68, "HISS": -1.49, "HSE06, relaxed": -0.94}, "formation_energy_eV": {"r²SCAN": 0.75, "HSE06": 0.73, "DD-PBE0": 0.4, "HISS": 0.65, "HSE06, relaxed": 0.68}, "of_which_the_images'_correction_in_r²SCAN_eV": 0.09, "to_add_for_a_free_energy_eV": {"against": "1 bar of F₂ and 0.2 bar of O₂"}}], "between_the_charges'_forms_in_r²SCAN_Å": {"+1 and −1": 3.6}, "levels_from_the_conduction_edge_eV": {"(+1/−1)": {"r²SCAN": 0.88, "HSE06": 0.79, "DD-PBE0": 0.46, "HISS": 0.58, "HSE06, relaxed": 0.74}}, "stablest_of_these_charges_at_the_conduction_edge,_before_any_hop": {"r²SCAN": "+1", "HSE06": "+1", "DD-PBE0": "+1", "HISS": "+1", "HSE06, relaxed": "+1"}, "those_methods_agree_on_it": true, "formation_energy_of_this_site's_bare_vacancy,_before_any_settling_elsewhere,_by_charge_eV": {"+2": {"r²SCAN": 2.56, "HSE06": 2.51, "DD-PBE0": 3.2, "HISS": 3.34, "HSE06, relaxed": 2.62}, "0": {"r²SCAN": 3.35, "HSE06": 3.11, "DD-PBE0": 3.14, "HISS": 3.46, "HSE06, relaxed": 3.1}}, "energy_of_filling_it_from_½F₂,_with_electrons_at_the_conduction_edge_eV": {"from charge 0 to +1": {"r²SCAN": -4.36, "HSE06": -3.95, "DD-PBE0": -3.65, "HISS": -3.98, "HSE06, relaxed": -3.89}, "from charge +2 to +1": {"r²SCAN": -3.57, "HSE06": -3.35, "DD-PBE0": -3.71, "HISS": -3.86, "HSE06, relaxed": -3.42}}, "if_it_parts_into_that_vacancy_and_a_distant_ion": {"added_ions_compared_in_this_cell": 2, "formation_energy_of_the_lowest_at_−1_eV": {"r²SCAN": -2.93, "HSE06": -2.8, "DD-PBE0": -3.17, "HISS": -3.4, "HSE06, relaxed": -2.86}, "its_sum_with_the_neutral_vacancy's_eV": {"r²SCAN": 0.42, "HSE06": 0.31, "DD-PBE0": -0.03, "HISS": 0.06, "HSE06, relaxed": 0.24}, "that_sum_over_the_searched_form_at_−1_eV": {"r²SCAN": -0.33, "HSE06": -0.42, "DD-PBE0": -0.43, "HISS": -0.59, "HSE06, relaxed": -0.44}, "level_(+1/−1)_with_that_sum,_from_the_conduction_edge_eV": {"r²SCAN": 0.71, "HSE06": 0.58, "DD-PBE0": 0.24, "HISS": 0.29, "HSE06, relaxed": 0.52}}, "repeats": [{"method": "Exact exchange with RPA correlation in our DFT code, on r²SCAN's orbitals, with a screening cutoff of 200 eV and at the same k-point and structures. The program warns of so coarse a mesh, but in one InGaZnO₄ cell a 2×2×2 one moved a level and two barriers of vacancies or H by under 0.01 eV (about 1% of a barrier). The gap and the edge are G₀W₀'s, on r²SCAN, with a 2×2×2 mesh and a screening cutoff of 100 eV, and the images' correction is r²SCAN's.", "cell's_gap_eV": 2.45, "level_(+1/−1)_from_the_conduction_edge_eV": 0.46}], "notes": ["At charge −1, in r²SCAN, the highest filled level lies within 0.55 eV of the conduction edge, so in a larger cell the band may take its electrons.", "At charge −1 the ion lies 3.6 Å from its site, so that form may be better seen as an added ion near a neutral vacancy.", "At charge −1, the film doesn't go back once the defect is undone, but in r²SCAN stays 0.13 eV over where it began.", "In r²SCAN, HSE06, DD-PBE0, HISS and relaxed HSE06 it's a shallow donor here, unless the ion can leave its site behind, and this form at −1 is at most metastable."], "note_on_the_runs": "A run of rough relaxations has up to four, with the time of all and the steps of the longest.", "run_times": ["rough r²SCAN relaxations of a search, in our DFT code, 30 runs (168 atoms): 85 to 4,053 s each on 4 vCPUs (AMD EPYC, Intel Xeon).", "relaxations with a learned potential, and not DFT (168 atoms): 6 s on one shared H100.", "r²SCAN relaxation and single point, in our DFT code, 4 runs (168 atoms): 164 to 282 s each on 8 vCPUs (AMD EPYC).", "single points in HSE06, DD-PBE0, HISS, with the search for lower states, in our DFT code, 2 runs (168 atoms): 48 to 54 s each on one H100.", "HSE06 relaxation and single point, in our DFT code, 2 runs (168 atoms): 26 to 30 s each on one H100.", "r²SCAN force constants by finite differences, in our DFT code, 3 runs (168 atoms): 152 to 275 s each on 8 vCPUs (AMD EPYC).", "the molecule F₂ in each method, with its modes, in our DFT code (2 atoms): 148 s on 8 vCPUs (AMD EPYC).", "the molecule O₂ in each method, in our DFT code (2 atoms): 46 s on one H200.", "single point with r²SCAN, then GW, in our DFT code (168 atoms): 39 s on one H200.", "single point with r²SCAN, then the RPA, in our DFT code, 2 runs (168 atoms): 101 to 109 s each on one H100.", "rough r²SCAN relaxations of a search, in our DFT code (168 atoms): 65 s on 8 vCPUs (AMD EPYC).", "single points in HSE06, DD-PBE0, HISS, with the search for lower states, in our DFT code (168 atoms): 54 s on one H200.", "HSE06 relaxation and single point, in our DFT code (168 atoms): 21 s on one H200.", "single points in r²SCAN, HSE06, DD-PBE0, HISS, with the search for lower states, in our DFT code (168 atoms): 129 s on one H200.", "single points in HSE06, with the search for lower states, in our DFT code (168 atoms): 40 s on one H200."]}